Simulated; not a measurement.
{"formula": "Y4HfP5", "space_group": "I4/mmm", "property": "orbital make-up of the electronic states", "method": {"name": "r²SCAN, with Löwdin's projections of the states", "program": "our DFT code", "known_error": "In our tests on 61 crystals, our DFT code and VASP agreed within 0.05 eV on a centre and 1 point on a share nine times in ten, but another choice of orbitals often changes a share by 10 to 60% of itself, and typically moves a centre by 0.1 eV, or by 0.3 for an early metal's d and 0.7 for a metal's p."}, "notes": ["Our DFT code projects the states on free atoms' orbitals, made orthogonal by Löwdin's method, and our own script averages over energy, so counts and shares are approximate.", "A shell's centre is the mean energy of the middle 80% of its filled states, over all its element's atoms, and its marks are the means around their 10% and 90% points. Its count includes its share of the bonds, so a formally empty shell has one too.", "Energies are from the Fermi level, and states are counted down to −17 eV. A shell may have gaps between its marks, so its centre is a mean and needn't be a level. Weight in a distant band can pull a mark far out, and the centre too.", "Densities of states are of both spins, and are converged to about 5%, except beside narrow peaks and in dips. Those at the Fermi level are averaged over about 0.1 eV, so beside a steep edge they take in its tail.", "The rest of the states lies in shells that aren't named, such as most elements' outer s, or in no orbital, as between the atoms. Most metals' empty p shells aren't projected on, so their neighbours' counts and shares take in part of that weight.", "The d shell of Y is wide enough to take in part of the neighbours' states, so its weight in the filled states and at the Fermi level can be too high.", "These states are calculated without spin–orbit coupling, which would split Hf 5d."], "structure": {"cell": {"a": 3.95, "c": 27.851}, "sites": [["Y", "4e", 0, 0, 0.1989], ["Y", "4e", 0, 0, 0.4013], ["Hf", "2a", 0, 0, 0], ["P", "2b", 0, 0, 0.5], ["P", "4e", 0, 0, 0.0947], ["P", "4e", 0, 0, 0.3008]], "relaxed_in": "r²SCAN", "starting_structure": "a calculated one from the Alexandria database"}, "values": {"filled_shells": {"Y 4d": {"electrons_per_atom": 2.0, "centre_eV": null, "lower_mark_eV": null, "upper_mark_eV": -1.5}, "Hf 5d": {"electrons_per_atom": 2.8, "centre_eV": null, "lower_mark_eV": null, "upper_mark_eV": -1.1}, "P 3p": {"electrons_per_atom": 4.0, "centre_eV": -3.02, "lower_mark_eV": -4.5, "upper_mark_eV": -1.8}}, "states_at_the_fermi_level_per_eV_per_atom": 0.18, "mean_states_per_eV_per_atom_in_ranges_from_the_fermi_level": {"−1.5 to 0 eV": 0.13, "−0.3 to 0 eV": 0.15, "0 to 0.3 eV": 0.21, "0 to 1.5 eV": 0.37}, "shares_at_the_fermi_level_percent": {"Y 4d": 45, "Hf 5d": 29, "P 3p": 20, "the rest": 6}, "states_at_the_fermi_level_per_eV_per_atom_of_its_element": {"Y 4d": 0.2, "Hf 5d": 0.5, "P 3p": 0.072}}, "ground_state": {"method": "r²SCAN", "program": "our DFT code", "energy_above_hull_meV_per_atom": 35, "magnetic_order": "none"}, "notes_on_the_results": {"notes": ["Part of Y 4d lies far down, among the s bands, which pull its lower mark down to −9.6 eV, and can pull its centre too, which comes out at −3.50 eV, so neither is given as a value.", "Part of Hf 5d lies far down, among the s bands, which pull its lower mark down to −8.7 eV, and can pull its centre too, which comes out at −3.60 eV, so neither is given as a value.", "Within 1.5 eV of the Fermi level the density of states, per eV and atom and averaged over about 0.1 eV, is highest (0.60) at the upper end of that range. Within 1.5 eV of the Fermi level it is lowest (0.091) at −0.90 eV."]}, "run_times": {"this_property": ["Our DFT code, r²SCAN single point with density of states (10 atoms, 9×9×9 k-mesh, 17×17×17 k-mesh for the density of states): 32 s on 16 vCPUs (AMD EPYC)."]}}